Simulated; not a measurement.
{"formula": "ZrTaIr2", "space_group": "Pmma", "property": "electric field gradients and quadrupole couplings", "method": {"name": "r²SCAN", "program": "dft", "known_error": "These runs use's own PAW data, which differ from the ground state's."}, "notes": ["The gradients are for atoms at rest. Vzz is the tensor's principal value of largest size. A coupling is the size of eQVzz/h, for the isotope's tabulated quadrupole moment Q (Stone, IAEA, INDC(NDS)-0833, 2021).", "Spin–orbit coupling is left out, which can move the gradients at and beside Ta and Ir. In our tests it moved some heavy elements' by next to nothing, and Bi's in Bi₂Se₃ by over half."], "caution": "Some of these results are doubtful; see the notes after them.", "structure": {"cell": {"a": 6.875, "b": 2.934, "c": 6.737}, "sites": [["Zr", "2e", 0.25, 0, 0.004], ["Ta", "2e", 0.25, 0, 0.4567], ["Ir", "4j", 0.0363, 0.5, 0.7225]], "relaxed_in": "r²SCAN", "starting_structure": "a calculated one from the Alexandria database"}, "values": {"sites": {"Zr": {"Vzz_1e21_V_per_m2": 4.55, "asymmetry": 0.04, "isotope": "91Zr", "quadrupole_coupling_size_MHz": 19.4, "highest_NQR_line_MHz": 5.81}, "Ta": {"Vzz_1e21_V_per_m2": 4.34, "asymmetry": 0.23, "isotope": "181Ta", "quadrupole_coupling_size_MHz": 333, "highest_NQR_line_MHz": 71.0}, "Ir": {"Vzz_1e21_V_per_m2": 14.3, "asymmetry": 0.58, "Vzz_axis": "along c (towards a neighbouring Ir)", "isotope": "191Ir", "quadrupole_coupling_size_MHz": 283, "highest_NQR_line_MHz": 149}}}, "ground_state": {"method": "r²SCAN", "program": "dft", "energy_above_hull_meV_per_atom": 84, "magnetic_order": "none"}, "notes_on_the_results": {"notes": ["By Löwdin's projections in the DFT code, Ir's d orbitals hold 7.95 electrons, and dxy + dx²−y² − (dxz + dyz)/2 − dz² is −0.06, with z along the axis of Vzz. These counts move charge from anions to cations, so they compare only between sites with like neighbours, and to about 0.03 electron. A positive imbalance makes Vzz more positive, but uneven p orbitals, which aren't counted, often outweigh it.", "The gradient at Ir is less sure than the known error says.", "At Zr and Ta, a coarser mesh of k-points may change the gradient by up to a quarter, or by 0.04 × 10²¹ V/m² where it is small."]}, "run_times": {"this_property": ["r²SCAN single point with electric field gradients (8 atoms, 2,880 k-points): 5.0 min on 4 vCPUs (Intel Xeon).", "r²SCAN single point with electric field gradients on a coarser k-mesh as a check (8 atoms, 1,344 k-points): 2.5 min on 4 vCPUs (Intel Xeon).", "r²SCAN single point (8 atoms, 600 k-points): 51 s on 4 vCPUs (Intel Xeon).", "Together these used 33 vCPU-minutes."]}}